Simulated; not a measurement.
{"formula": "BaSn2Bi2", "space_group": "R-3m", "property": "Bader charges", "method": {"name": "r²SCAN+rVV10, with Bader's analysis of the density", "program": "our DFT code", "known_error": "In our tests on over 100 crystals, our DFT code's and VASP's mean charges of an element differed by 0.01 e in the median, and by about 0.3 e at most, in perchlorates, where our DFT code's match a calculation with all the electrons."}, "notes": ["A Bader charge is not an oxidation state: in a salt it's usually smaller, and in an alloy it also counts how the atoms share the space.", "Our own script averages the atoms' charges, and gives any maximum of the density on a bond between two like atoms of a non-metal or metalloid to those atoms.", "Electrons between the atoms, as in an electride, count as an atom's unless the density has a maximum there.", "The values leave out spin–orbit coupling."], "caution": "The crystal's structure or ground state is in some doubt; see the notes after the results.", "values": {"mean_charges_e": {"Ba": 1.23, "Sn": 0.25, "Bi": -0.86}, "mean_basin_volumes_Å3": {"Ba": 30.6, "Sn": 30.0, "Bi": 43.7}}, "structure": {"cell": {"a": 4.642, "c": 28.599}, "sites": [["Ba", "3a", 0, 0, 0], ["Sn", "6c", 0, 0, 0.2023], ["Bi", "6c", 0, 0, 0.4132]], "relaxed_in": "r²SCAN+rVV10", "starting_structure": "a calculated one from the Alexandria database"}, "ground_state": {"method": "r²SCAN+rVV10", "program": "our DFT code", "energy_above_hull_meV_per_atom": 65, "magnetic_order": "none"}, "notes_on_the_results": {"notes": ["The remaining notes are on the crystal's structure and ground state.", "The ground state's bands, in r²SCAN+rVV10, touch or overlap only slightly, and that functional can close a real gap."]}, "run_times": {"this_property": ["Our DFT code, r²SCAN+rVV10 single point with Bader charges (5 atoms, 578 k-points): 17 s on 4 vCPUs (AMD EPYC)."]}}